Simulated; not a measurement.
{"material": "RhGa on Si(001)", "family": "metallic compounds on silicon and germanium", "design": {"semiconductor": "Si", "face": "(001)", "contact": "RhGa"}, "name": "RhGa on Si(001)", "semiconductor": "Si", "semiconductor_face": "(001)", "contact": "RhGa", "contact_structure": "relaxed from COD 1540930", "contact_space_group": "Pm-3m", "spin": "none, so any magnetic order is left out", "terminating_element": null, "segregated_element": null, "method": "Periodic cells of alternating semiconductor and contact, each with two interfaces and its own orientation of the contact, which takes the strain. The learned potential PET-MAD chose each cell's endings and arrangement. Our DFT code then relaxed all but the semiconductor's middle in r²SCAN (PAW, 480 eV). A barrier joins r²SCAN's Fermi level to the bulk's HSE06 band edges through the electrostatic potential in that middle, with spin–orbit coupling in the valence edge. It and the interface energy are means of the cell's two interfaces. The interface energy is against the bulk semiconductor and the strained contact, whose strain energy is the learned potential's, at the chemical potentials given, and against the pure element for any added atoms. A relaxation has settled once its forces are under 0.12 eV/Å and the next step promises under 0.03 eV, or once they are under 0.35 eV/Å and two steps have gained under 0.03 eV.", "check_against_measurements": {"summary": "This method failed its comparison with measurements on such contacts. Against published barriers of 12 compound contacts on Si and Ge, half of them sputtered nitrides and most with one reading, it was 0.30 eV off (root mean square). The difference between two contacts was 0.36 eV off, which is worse than the 0.26 eV of predicting none, and had the right sign in only 7 of 18 pairs that differ by 0.2 eV or more. Three of the nitrides, including the worst miss, had an amorphous layer at the interface, which the calculation lacks, but it fails without them too. SiGe and interface energies are unchecked. So these values are this method's, and aren't known to be a real contact's.", "properties": {}}, "notes": ["every interface is clean and at 0 K; the search lets the outer 3 to 4 Å of each crystal mix, which for a reactive metal can take up most or all of the contact, as that may be only 11 Å thick", "the search is short and can miss the lowest arrangement, and the barriers have no image lowering or band bending", "the k-mesh is shifted to leave out the zone's centre, so states at a band's very edge aren't sampled; a negative barrier means that the Fermi level lies in the band, and its size is rough", "VASP supplied the band edges' small steps from the k-mesh to the true extrema, and the spin–orbit shift"], "caution": "Some of these results are doubtful; see the notes after them.", "electron_barrier_eV": 0.6, "hole_barrier_eV": 0.52, "hse06_band_gap_eV": 1.12, "interface_energy_J_per_m2": 0.53, "values_are": "means over the cells", "cells_without_a_result": 0, "barrier_standard_error_eV": 0.07, "barrier_standard_error_is": "from the 0.14 eV by which such a contact's cells usually scatter", "chemical_potentials_against_the_elements_eV": {"Si": 0.0, "Rh": -0.73, "Ga": -0.73}, "cells": [{"contact_face": "(100)", "contact_strains_percent": [0.5, 0.5], "area_angstrom2": 118.4, "formula": "Ga52Rh69Si140", "electron_barrier_eV": 0.54, "hole_barrier_eV": 0.58, "interface_energy_J_per_m2": 0.5, "rough_electron_barriers_at_the_semiconductors_upper_and_lower_faces_from_the_field_in_its_middle_eV": [0.44, 0.63], "depth_of_the_deepest_atom_whose_bonding_differs_from_the_bulks_angstrom": 4.1, "k_mesh": [4, 4, 1], "largest_force_eV_per_angstrom": 0.086, "relaxation_settled": true, "thickest_mixed_layer_angstrom": 2.0, "contact_atoms": 121, "contact_atoms_over_3.6_angstrom_from_the_semiconductors": 68, "structure_from_the_learned_potential": {"lattice_angstrom": [[7.693, 7.693, 0.0], [-7.693, 7.693, 0.0], [2.69, -0.009, 36.96]], "species": ["Rh", "Rh", "Rh", "Rh", "Rh", "Rh", "Rh", "Rh", "Rh", "Rh", "Rh", "Rh", "Rh", "Ga", "Ga", "Ga", "Ga", "Ga", "Ga", "Ga", "Ga", "Ga", "Ga", "Ga", "Ga", "Ga", "Rh", "Rh", "Rh", "Rh", "Rh", "Rh", "Rh", "Rh", "Rh", "Rh", "Rh", "Si", "Si", "Si", "Si", "Rh", "Si", "Si", "Si", "Si", "Si", "Si", "Si", "Si", "Rh", "Rh", "Rh", "Si", "Si", "Si", "Si", "Si", "Si", "Si", "Si", "Si", "Si", "Si", "Si", "Si", "Si", "Si", "Si", "Si", "Si", "Si", "Si", "Si", "Si", "Si", "Si", "Si", "Si", "Si", "Si", "Si", "Si", "Si", "Si", "Si", "Si", "Si", "Si", "Si", "Si", "Si", "Si", "Si", "Si", "Si", "Si", "Si", "Si", "Si", "Si", "Si", "Si", "Si", "Si", "Si", "Si", "Si", "Si", "Si", "Si", "Si", "Si", "Si", "Si", "Si", "Si", "Si", "Si", "Si", "Si", "Si", "Si", "Si", "Si", "Si", "Si", "Si", "Si", "Si", "Si", "Si", "Si", "Si", "Si", "Si", "Si", "Si", "Si", "Si", "Si", "Si", "Si", "Si", "Si", "Si", "Si", "Si", "Si", "Si", "Si", "Si", "Si", "Si", "Si", "Si", "Si", "Si", "Si", "Si", "Si", "Si", "Si", "Si", "Si", "Si", "Si", "Si", "Si", "Si", "Rh", "Si", "Rh", "Si", "Rh", "Si", "Rh", "Rh", "Si", "Si", "Si", "Si", "Si", "Si", "Rh", "Rh", "Si", "Si", "Rh", "Rh", "Rh", "Rh", "Rh", "Rh", "Rh", "Rh", "Ga", "Ga", "Ga", "Ga", "Ga", "Ga", "Ga", "Ga", "Ga", "Ga", "Ga", "Ga", "Ga", "Rh", "Rh", "Rh", "Rh", "Rh", "Rh", "Rh", "Rh", "Rh", "Rh", "Rh", "Rh", "Rh", "Ga", "Ga", "Ga", "Ga", "Ga", "Ga", "Ga", "Ga", "Ga", "Ga", "Ga", "Ga", "Ga", "Rh", "Rh", "Rh", "Rh", "Rh", "Rh", "Rh", "Rh", "Rh", "Rh", "Rh", "Rh", "Rh", "Ga", "Ga", "Ga", "Ga", "Ga", "Ga", "Ga", "Ga", "Ga", "Ga", "Ga", "Ga", "Ga"], "cartesian_positions_angstrom": [[-0.262, 9.259, -15.344], [0.311, 6.241, -15.333], [3.315, 6.833, -15.315], [-3.27, 8.641, -15.303], [2.703, 9.867, -15.336], [-2.656, 5.644, -15.325], [-0.831, 12.225, -15.271], [-2.023, 2.66, -15.287], [3.854, 3.881, -15.238], [-6.185, 8.049, -15.265], [2.104, 12.822, -15.312], [0.878, 3.243, -15.217], [6.289, 7.443, -15.172], [1.526, 8.06, -13.952], [-1.485, 7.474, -13.938], [-3.773, 3.89, -13.833], [4.508, 8.613, -13.818], [-2.032, 10.487, -13.771], [2.055, 4.984, -13.76], [-1.017, 4.445, -13.725], [1.086, 11.084, -13.722], [-4.547, 6.925, -13.663], [0.452, 14.019, -13.597], [5.18, 5.676, -13.585], [-0.318, 1.501, -13.549], [-5.18, 9.817, -13.508], [-0.171, 9.219, -12.432], [-3.105, 8.69, -12.398], [3.157, 6.794, -12.438], [0.212, 6.372, -12.415], [-0.676, 12.114, -12.344], [2.854, 9.733, -12.324], [-2.754, 5.81, -12.318], [0.64, 3.534, -12.185], [3.876, 3.93, -12.208], [7.008, 7.419, -11.547], [-5.66, 5.872, -11.436], [-3.984, 4.115, -11.322], [4.754, 7.914, -11.189], [1.508, 7.955, -11.174], [-1.359, 7.655, -11.08], [-5.542, 9.016, -10.939], [-0.204, 1.862, -10.779], [-4.025, 7.215, -10.528], [-3.552, 10.016, -10.448], [-0.218, 10.399, -10.418], [0.184, 5.106, -10.435], [3.649, 5.575, -10.416], [-0.024, 13.077, -10.284], [4.083, 9.811, -10.018], [-1.859, 3.934, -9.953], [1.936, 11.202, -9.838], [-2.1, 11.93, -9.772], [5.741, 6.573, -9.474], [-2.168, 6.237, -9.341], [1.952, 9.014, -9.15], [-5.85, 5.85, -8.942], [-1.852, 9.611, -8.817], [1.88, 5.602, -8.854], [1.443, 1.852, -8.765], [-1.087, 2.08, -8.528], [5.804, 7.811, -7.52], [-1.86, 4.053, -7.538], [1.935, 3.757, -7.473], [-5.838, 7.667, -7.459], [1.949, 11.63, -7.519], [-1.952, 7.663, -7.476], [-1.926, 11.535, -7.468], [1.898, 7.508, -7.432], [-0.029, -0.036, -6.091], [0.018, 3.898, -6.129], [3.882, 11.54, -6.182], [-3.879, 7.696, -6.132], [-3.835, 11.528, -6.12], [3.862, 7.696, -6.148], [-0.031, 7.675, -6.112], [0.022, 11.556, -6.158], [0.0, 1.923, -4.76], [0.0, 5.77, -4.76], [-3.846, 5.77, -4.76], [-3.846, 9.616, -4.76], [3.846, 5.77, -4.76], [3.846, 9.616, -4.76], [0.0, 9.616, -4.76], [0.0, 13.462, -4.76], [-5.77, 5.77, -3.4], [1.923, 1.923, -3.4], [-1.923, 1.923, -3.4], [-1.923, 5.77, -3.4], [-1.923, 9.616, -3.4], [5.77, 5.77, -3.4], [1.923, 5.77, -3.4], [1.923, 9.616, -3.4], [-5.77, 7.693, -2.04], [1.923, 3.846, -2.04], [-1.923, 3.846, -2.04], [-1.923, 7.693, -2.04], [-1.923, 11.539, -2.04], [5.77, 7.693, -2.04], [1.923, 7.693, -2.04], [1.923, 11.539, -2.04], [3.846, 11.539, -0.68], [-3.846, 7.693, -0.68], [0.0, 0.0, -0.68], [0.0, 3.846, -0.68], [0.0, 7.693, -0.68], [0.0, 11.539, -0.68], [3.846, 3.846, -0.68], [3.846, 7.693, -0.68], [-3.846, 5.77, 0.68], [-3.846, 9.616, 0.68], [0.0, 1.923, 0.68], [0.0, 5.77, 0.68], [0.0, 9.616, 0.68], [0.0, 13.462, 0.68], [3.846, 5.77, 0.68], [3.846, 9.616, 0.68], [-1.923, 1.923, 2.04], [-1.923, 5.77, 2.04], [1.923, 13.462, 2.04], [-5.77, 9.616, 2.04], [1.923, 5.77, 2.04], [1.923, 9.616, 2.04], [-1.923, 9.616, 2.04], [5.77, 5.77, 2.04], [-1.923, 3.846, 3.4], [-1.923, 7.693, 3.4], [-5.77, 7.693, 3.4], [1.923, 3.846, 3.4], [1.923, 7.693, 3.4], [1.923, 11.539, 3.4], [-1.923, 11.539, 3.4], [5.77, 7.693, 3.4], [0.0, 0.0, 4.76], [0.0, 3.846, 4.76], [-3.846, 3.846, 4.76], [-3.846, 7.693, 4.76], [3.846, 3.846, 4.76], [3.846, 7.693, 4.76], [0.0, 7.693, 4.76], [0.0, 11.539, 4.76], [-0.01, 1.95, 6.164], [-0.023, 5.767, 6.197], [-3.854, 5.77, 6.22], [-3.886, 9.616, 6.088], [3.86, 5.727, 6.115], [3.879, 9.651, 6.083], [0.076, 9.581, 6.019], [-0.07, 13.49, 6.155], [-1.872, 9.582, 7.239], [-5.852, 5.85, 7.531], [1.936, 2.019, 7.502], [-1.964, 1.999, 7.515], [5.714, 5.722, 7.58], [1.967, 9.51, 7.433], [1.967, 5.766, 7.504], [-1.94, 5.728, 7.643], [1.01, 11.308, 8.593], [5.361, 7.76, 8.784], [2.749, 7.632, 8.736], [-1.499, 11.335, 8.713], [-1.422, 8.185, 9.018], [-5.67, 7.802, 8.883], [2.142, 3.888, 8.945], [-2.416, 3.808, 9.012], [0.698, 8.985, 9.781], [-0.109, 15.321, 9.92], [3.086, 11.459, 10.017], [-3.638, 8.084, 10.153], [0.634, 5.735, 10.142], [1.339, 13.183, 10.043], [-3.64, 11.718, 10.403], [-1.733, 6.096, 10.054], [0.019, 11.303, 10.892], [-2.096, 9.963, 10.723], [4.582, 8.057, 11.044], [2.151, 7.478, 10.989], [1.078, 3.537, 11.073], [-1.303, 3.801, 11.14], [-4.451, 6.018, 11.364], [-5.436, 9.269, 11.577], [-0.239, 1.512, 11.616], [2.898, 9.821, 11.695], [-0.682, 13.68, 11.603], [0.441, 9.361, 12.124], [4.588, 5.897, 11.806], [-1.333, 7.793, 11.776], [2.337, 5.323, 11.987], [-3.616, 7.98, 12.588], [0.029, 5.882, 12.535], [5.29, 9.74, 12.581], [-6.467, 7.242, 12.505], [1.944, 11.965, 12.576], [-4.193, 10.984, 12.708], [-1.189, 11.662, 12.864], [-2.758, 5.053, 12.659], [1.317, 7.567, 14.004], [4.277, 7.876, 14.061], [-2.311, 9.789, 14.093], [-0.547, 0.885, 14.114], [0.645, 10.456, 14.318], [3.627, 10.934, 14.149], [-1.047, 3.852, 14.134], [4.732, 5.145, 14.217], [-4.69, 6.193, 14.153], [0.038, 13.36, 14.215], [-5.336, 9.238, 14.228], [-1.722, 6.863, 14.212], [1.76, 4.433, 14.256], [5.375, 9.781, 15.625], [-3.491, 8.052, 15.614], [2.433, 9.18, 15.695], [0.068, 5.709, 15.628], [-6.459, 7.429, 15.618], [1.871, 12.17, 15.693], [3.017, 6.321, 15.699], [-4.112, 11.029, 15.731], [-1.153, 11.601, 15.774], [0.605, 2.691, 15.705], [-0.553, 8.648, 15.69], [5.991, 6.856, 15.757], [-2.896, 5.071, 15.667], [3.621, 10.971, 17.163], [-4.669, 6.275, 17.157], [0.063, 13.353, 17.205], [-0.54, 0.922, 17.193], [-1.134, 3.897, 17.154], [-1.716, 6.866, 17.162], [-2.322, 9.817, 17.185], [-5.276, 9.212, 17.176], [1.82, 4.505, 17.187], [1.226, 7.458, 17.179], [0.655, 10.398, 17.205], [-2.925, 12.787, 17.22], [4.204, 8.038, 17.202], [-2.904, 5.086, 18.628], [-3.5, 8.039, 18.629], [-6.442, 7.436, 18.659], [0.647, 2.7, 18.678], [0.045, 5.675, 18.653], [-0.548, 8.64, 18.697], [-1.132, 11.585, 18.727], [-4.099, 10.988, 18.71], [3.0, 6.255, 18.699], [2.419, 9.232, 18.693], [1.836, 12.189, 18.684], [5.986, 6.842, 18.724], [5.384, 9.814, 18.661], [3.61, 11.034, 20.17], [-4.672, 6.286, 20.191], [0.087, 13.354, 20.232], [-0.505, 0.906, 20.183], [-1.125, 3.902, 20.143], [-1.737, 6.873, 20.172], [-2.338, 9.818, 20.22], [-5.265, 9.184, 20.194], [1.822, 4.455, 20.194], [1.216, 7.456, 20.165], [0.636, 10.426, 20.213], [-2.912, 12.734, 20.217], [4.208, 8.029, 20.161]]}, "structure_relaxed_in_r2scan": {"lattice_angstrom": [[7.693, 7.693, 0.0], [-7.693, 7.693, 0.0], [2.671, -0.006, 36.925]], "species": ["Rh", "Rh", "Rh", "Rh", "Rh", "Rh", "Rh", "Rh", "Rh", "Rh", "Rh", "Rh", "Rh", "Ga", "Ga", "Ga", "Ga", "Ga", "Ga", "Ga", "Ga", "Ga", "Ga", "Ga", "Ga", "Ga", "Rh", "Rh", "Rh", "Rh", "Rh", "Rh", "Rh", "Rh", "Rh", "Rh", "Rh", "Si", "Si", "Si", "Si", "Rh", "Si", "Si", "Si", "Si", "Si", "Si", "Si", "Si", "Rh", "Rh", "Rh", "Si", "Si", "Si", "Si", "Si", "Si", "Si", "Si", "Si", "Si", "Si", "Si", "Si", "Si", "Si", "Si", "Si", "Si", "Si", "Si", "Si", "Si", "Si", "Si", "Si", "Si", "Si", "Si", "Si", "Si", "Si", "Si", "Si", "Si", "Si", "Si", "Si", "Si", "Si", "Si", "Si", "Si", "Si", "Si", "Si", "Si", "Si", "Si", "Si", "Si", "Si", "Si", "Si", "Si", "Si", "Si", "Si", "Si", "Si", "Si", "Si", "Si", "Si", "Si", "Si", "Si", "Si", "Si", "Si", "Si", "Si", "Si", "Si", "Si", "Si", "Si", "Si", "Si", "Si", "Si", "Si", "Si", "Si", "Si", "Si", "Si", "Si", "Si", "Si", "Si", "Si", "Si", "Si", "Si", "Si", "Si", "Si", "Si", "Si", "Si", "Si", "Si", "Si", "Si", "Si", "Si", "Si", "Si", "Si", "Si", "Si", "Si", "Si", "Si", "Si", "Si", "Si", "Rh", "Si", "Rh", "Si", "Rh", "Si", "Rh", "Rh", "Si", "Si", "Si", "Si", "Si", "Si", "Rh", "Rh", "Si", "Si", "Rh", "Rh", "Rh", "Rh", "Rh", "Rh", "Rh", "Rh", "Ga", "Ga", "Ga", "Ga", "Ga", "Ga", "Ga", "Ga", "Ga", "Ga", "Ga", "Ga", "Ga", "Rh", "Rh", "Rh", "Rh", "Rh", "Rh", "Rh", "Rh", "Rh", "Rh", "Rh", "Rh", "Rh", "Ga", "Ga", "Ga", "Ga", "Ga", "Ga", "Ga", "Ga", "Ga", "Ga", "Ga", "Ga", "Ga", "Rh", "Rh", "Rh", "Rh", "Rh", "Rh", "Rh", "Rh", "Rh", "Rh", "Rh", "Rh", "Rh", "Ga", "Ga", "Ga", "Ga", "Ga", "Ga", "Ga", "Ga", "Ga", "Ga", "Ga", "Ga", "Ga"], "cartesian_positions_angstrom": [[-0.262, 9.233, -15.334], [0.317, 6.243, -15.32], [3.296, 6.839, -15.298], [-3.232, 8.638, -15.296], [2.687, 9.848, -15.339], [-2.631, 5.631, -15.318], [-0.812, 12.19, -15.236], [-2.035, 2.65, -15.265], [3.869, 3.882, -15.215], [-6.159, 8.053, -15.273], [2.125, 12.794, -15.341], [0.874, 3.26, -15.194], [6.295, 7.409, -15.069], [1.521, 8.061, -13.922], [-1.491, 7.459, -13.914], [-3.777, 3.885, -13.828], [4.497, 8.619, -13.771], [-2.031, 10.491, -13.713], [2.066, 4.993, -13.742], [-1.017, 4.427, -13.691], [1.085, 11.077, -13.717], [-4.563, 6.906, -13.635], [0.502, 14.001, -13.585], [5.244, 5.69, -13.474], [-0.283, 1.479, -13.54], [-5.185, 9.797, -13.504], [-0.199, 9.17, -12.405], [-3.136, 8.68, -12.37], [3.171, 6.815, -12.422], [0.219, 6.358, -12.388], [-0.628, 12.072, -12.288], [2.811, 9.773, -12.349], [-2.744, 5.81, -12.327], [0.652, 3.537, -12.169], [3.863, 3.917, -12.231], [6.949, 7.351, -11.607], [-5.703, 5.88, -11.438], [-4.026, 4.155, -11.329], [4.746, 7.889, -11.11], [1.515, 7.977, -11.18], [-1.402, 7.58, -11.085], [-5.544, 8.998, -10.946], [-0.186, 1.783, -10.819], [-4.066, 7.203, -10.518], [-3.598, 10.044, -10.431], [-0.234, 10.367, -10.394], [0.164, 5.074, -10.409], [3.64, 5.562, -10.408], [-0.022, 13.092, -10.234], [4.032, 9.832, -10.067], [-1.91, 3.971, -9.963], [1.898, 11.2, -9.837], [-2.139, 11.902, -9.767], [5.724, 6.526, -9.428], [-2.21, 6.241, -9.303], [1.946, 9.007, -9.143], [-5.848, 5.866, -8.912], [-1.852, 9.631, -8.792], [1.871, 5.61, -8.843], [1.472, 1.86, -8.765], [-1.012, 2.088, -8.577], [5.819, 7.852, -7.525], [-1.863, 4.032, -7.551], [1.949, 3.757, -7.463], [-5.825, 7.688, -7.447], [1.945, 11.68, -7.501], [-1.953, 7.676, -7.463], [-1.924, 11.54, -7.442], [1.896, 7.513, -7.415], [-0.018, -0.033, -6.09], [0.02, 3.894, -6.137], [3.886, 11.526, -6.186], [-3.875, 7.699, -6.12], [-3.832, 11.535, -6.108], [3.87, 7.699, -6.146], [-0.027, 7.682, -6.1], [0.026, 11.558, -6.153], [0.0, 1.923, -4.76], [0.0, 5.77, -4.76], [-3.846, 5.77, -4.76], [-3.846, 9.616, -4.76], [3.846, 5.77, -4.76], [3.846, 9.616, -4.76], [0.0, 9.616, -4.76], [0.0, 13.462, -4.76], [-5.77, 5.77, -3.4], [1.923, 1.923, -3.4], [-1.923, 1.923, -3.4], [-1.923, 5.77, -3.4], [-1.923, 9.616, -3.4], [5.77, 5.77, -3.4], [1.923, 5.77, -3.4], [1.923, 9.616, -3.4], [-5.77, 7.693, -2.04], [1.923, 3.846, -2.04], [-1.923, 3.846, -2.04], [-1.923, 7.693, -2.04], [-1.923, 11.539, -2.04], [5.77, 7.693, -2.04], [1.923, 7.693, -2.04], [1.923, 11.539, -2.04], [3.846, 11.539, -0.68], [-3.846, 7.693, -0.68], [0.0, 0.0, -0.68], [0.0, 3.846, -0.68], [0.0, 7.693, -0.68], [0.0, 11.539, -0.68], [3.846, 3.846, -0.68], [3.846, 7.693, -0.68], [-3.846, 5.77, 0.68], [-3.846, 9.616, 0.68], [0.0, 1.923, 0.68], [0.0, 5.77, 0.68], [0.0, 9.616, 0.68], [0.0, 13.462, 0.68], [3.846, 5.77, 0.68], [3.846, 9.616, 0.68], [-1.923, 1.923, 2.04], [-1.923, 5.77, 2.04], [1.923, 13.462, 2.04], [-5.77, 9.616, 2.04], [1.923, 5.77, 2.04], [1.923, 9.616, 2.04], [-1.923, 9.616, 2.04], [5.77, 5.77, 2.04], [-1.923, 3.846, 3.4], [-1.923, 7.693, 3.4], [-5.77, 7.693, 3.4], [1.923, 3.846, 3.4], [1.923, 7.693, 3.4], [1.923, 11.539, 3.4], [-1.923, 11.539, 3.4], [5.77, 7.693, 3.4], [0.0, 0.0, 4.76], [0.0, 3.846, 4.76], [-3.846, 3.846, 4.76], [-3.846, 7.693, 4.76], [3.846, 3.846, 4.76], [3.846, 7.693, 4.76], [0.0, 7.693, 4.76], [0.0, 11.539, 4.76], [-0.008, 1.95, 6.152], [-0.006, 5.77, 6.18], [-3.859, 5.77, 6.229], [-3.919, 9.61, 6.078], [3.866, 5.73, 6.107], [3.883, 9.651, 6.086], [0.066, 9.584, 6.01], [-0.053, 13.486, 6.179], [-1.898, 9.559, 7.205], [-5.831, 5.859, 7.572], [1.918, 2.03, 7.512], [-1.952, 1.976, 7.506], [5.708, 5.717, 7.588], [1.954, 9.548, 7.424], [1.976, 5.766, 7.488], [-1.914, 5.742, 7.61], [0.913, 11.322, 8.561], [5.306, 7.756, 8.791], [2.735, 7.638, 8.714], [-1.521, 11.308, 8.684], [-1.395, 8.251, 9.041], [-5.689, 7.826, 8.893], [2.153, 3.903, 8.942], [-2.341, 3.814, 8.99], [0.745, 9.014, 9.749], [-0.128, 15.323, 9.931], [3.376, 11.651, 10.36], [-3.631, 8.155, 10.126], [0.647, 5.757, 10.127], [1.393, 13.119, 10.036], [-3.665, 11.722, 10.445], [-1.678, 6.118, 9.966], [0.051, 11.31, 10.883], [-2.07, 9.988, 10.715], [4.595, 8.062, 11.078], [2.186, 7.51, 11.0], [1.14, 3.559, 11.088], [-1.236, 3.806, 11.132], [-4.505, 6.196, 11.351], [-5.382, 9.274, 11.517], [-0.2, 1.529, 11.623], [2.89, 9.829, 11.732], [-0.66, 13.688, 11.588], [0.477, 9.373, 12.095], [4.578, 5.921, 11.865], [-1.28, 7.794, 11.733], [2.326, 5.35, 11.989], [-3.566, 7.994, 12.612], [-0.021, 5.841, 12.52], [5.299, 9.758, 12.579], [-6.449, 7.262, 12.516], [1.875, 12.082, 12.705], [-4.202, 10.992, 12.768], [-1.119, 11.683, 12.879], [-2.907, 4.965, 12.509], [1.281, 7.587, 13.981], [4.329, 7.838, 14.008], [-2.296, 9.81, 14.084], [-0.557, 0.894, 14.098], [0.631, 10.442, 14.314], [3.588, 10.904, 14.128], [-1.086, 3.865, 14.104], [4.768, 5.122, 14.244], [-4.695, 6.219, 14.16], [0.03, 13.395, 14.226], [-5.356, 9.234, 14.204], [-1.736, 6.84, 14.165], [1.721, 4.379, 14.233], [5.356, 9.788, 15.614], [-3.496, 8.055, 15.598], [2.423, 9.194, 15.691], [0.055, 5.704, 15.593], [-6.443, 7.433, 15.643], [1.859, 12.177, 15.723], [2.995, 6.319, 15.632], [-4.108, 11.025, 15.754], [-1.147, 11.601, 15.794], [0.591, 2.684, 15.711], [-0.572, 8.648, 15.691], [6.013, 6.869, 15.77], [-2.906, 5.061, 15.611], [3.605, 10.964, 17.151], [-4.678, 6.279, 17.152], [0.06, 13.359, 17.218], [-0.544, 0.922, 17.194], [-1.144, 3.892, 17.127], [-1.726, 6.856, 17.134], [-2.327, 9.817, 17.181], [-5.29, 9.212, 17.177], [1.813, 4.505, 17.162], [1.219, 7.452, 17.139], [0.65, 10.39, 17.201], [-2.934, 12.8, 17.202], [4.189, 8.029, 17.156], [-2.921, 5.077, 18.586], [-3.512, 8.03, 18.607], [-6.458, 7.434, 18.704], [0.643, 2.698, 18.68], [0.038, 5.667, 18.622], [-0.564, 8.638, 18.685], [-1.137, 11.586, 18.731], [-4.102, 10.992, 18.716], [2.994, 6.259, 18.664], [2.405, 9.219, 18.672], [1.825, 12.19, 18.696], [5.97, 6.833, 18.719], [5.373, 9.81, 18.63], [3.593, 11.018, 20.15], [-4.689, 6.284, 20.205], [0.074, 13.353, 20.268], [-0.518, 0.896, 20.195], [-1.136, 3.891, 20.122], [-1.742, 6.867, 20.162], [-2.343, 9.825, 20.222], [-5.275, 9.179, 20.212], [1.814, 4.456, 20.185], [1.203, 7.445, 20.14], [0.626, 10.423, 20.205], [-2.921, 12.735, 20.212], [4.193, 8.023, 20.139]]}}, {"contact_face": "(100)", "contact_strains_percent": [-4.5, -4.5], "area_angstrom2": 74.0, "formula": "Ga36Rh46Si95", "electron_barrier_eV": 0.58, "hole_barrier_eV": 0.54, "interface_energy_J_per_m2": 0.35, "k_mesh": [4, 4, 1], "largest_force_eV_per_angstrom": 0.08, "relaxation_settled": true, "thickest_mixed_layer_angstrom": 1.2, "contact_atoms": 82, "contact_atoms_over_3.6_angstrom_from_the_semiconductors": 49, "structure_from_the_learned_potential": {"lattice_angstrom": [[3.846, 7.693, 0.0], [-7.693, 3.846, 0.0], [-2.897, -1.118, 40.165]], "species": ["Rh", "Rh", "Rh", "Rh", "Rh", "Rh", "Rh", "Rh", "Rh", "Ga", "Ga", "Ga", "Ga", "Ga", "Ga", "Ga", "Ga", "Ga", "Rh", "Rh", "Rh", "Rh", "Rh", "Rh", "Rh", "Rh", "Si", "Si", "Si", "Si", "Si", "Si", "Rh", "Si", "Si", "Si", "Si", "Si", "Si", "Si", "Si", "Si", "Si", "Si", "Si", "Si", "Si", "Si", "Si", "Si", "Si", "Si", "Si", "Si", "Si", "Si", "Si", "Si", "Si", "Si", "Si", "Si", "Si", "Si", "Si", "Si", "Si", "Si", "Si", "Si", "Si", "Si", "Si", "Si", "Si", "Si", "Si", "Si", "Si", "Si", "Si", "Si", "Si", "Si", "Si", "Si", "Si", "Si", "Si", "Si", "Si", "Si", "Si", "Si", "Si", "Si", "Si", "Si", "Si", "Si", "Si", "Si", "Si", "Si", "Si", "Si", "Si", "Si", "Si", "Si", "Si", "Si", "Si", "Si", "Si", "Si", "Rh", "Si", "Si", "Si", "Si", "Si", "Si", "Rh", "Rh", "Rh", "Rh", "Rh", "Rh", "Rh", "Rh", "Rh", "Ga", "Ga", "Ga", "Ga", "Ga", "Ga", "Ga", "Ga", "Ga", "Rh", "Rh", "Rh", "Rh", "Rh", "Rh", "Rh", "Rh", "Rh", "Ga", "Ga", "Ga", "Ga", "Ga", "Ga", "Ga", "Ga", "Ga", "Rh", "Rh", "Rh", "Rh", "Rh", "Rh", "Rh", "Rh", "Rh", "Ga", "Ga", "Ga", "Ga", "Ga", "Ga", "Ga", "Ga", "Ga"], "cartesian_positions_angstrom": [[-0.718, 3.194, -15.752], [-4.558, 8.313, -15.76], [-0.728, 9.605, -15.76], [1.837, 8.313, -15.698], [-5.833, 5.758, -15.707], [-2.012, 7.057, -15.697], [-3.297, 4.491, -15.667], [0.556, 5.747, -15.663], [-3.274, 10.878, -15.64], [-2.737, 2.54, -14.162], [2.47, 6.329, -14.132], [-0.006, 1.256, -14.091], [-5.179, 3.845, -14.086], [-0.108, 7.707, -14.091], [1.33, 3.801, -14.083], [-2.634, 8.933, -14.086], [-1.421, 5.214, -14.061], [-3.981, 6.447, -14.012], [-0.748, 3.216, -12.834], [-3.32, 10.755, -12.51], [1.827, 8.289, -12.512], [0.609, 5.684, -12.421], [-2.0, 7.185, -12.38], [-3.423, 4.63, -12.293], [-0.68, 9.802, -12.017], [-4.638, 8.082, -11.876], [-5.558, 4.346, -11.393], [-2.284, 2.669, -11.213], [-0.025, 7.582, -11.149], [0.896, 3.602, -11.123], [2.605, 6.477, -11.002], [-2.697, 9.03, -10.907], [0.091, 1.506, -10.606], [-3.804, 6.155, -10.506], [0.009, 5.481, -9.946], [0.029, 9.284, -9.624], [-5.815, 5.734, -9.074], [-2.05, 5.778, -8.889], [-1.574, 1.965, -8.876], [1.976, 5.905, -8.786], [-2.049, 9.555, -8.692], [-5.724, 7.679, -7.6], [-5.792, 3.908, -7.524], [-1.923, 3.861, -7.508], [1.935, 7.781, -7.437], [-1.951, 7.62, -7.409], [0.001, 7.7, -6.098], [-3.854, 3.829, -6.144], [-3.887, 7.666, -6.112], [-7.675, 3.865, -6.106], [0.033, 3.868, -6.168], [0.0, 9.616, -4.76], [-3.846, 5.77, -4.76], [-3.846, 9.616, -4.76], [0.0, 1.923, -4.76], [0.0, 5.77, -4.76], [1.923, 5.77, -3.4], [-1.923, 1.923, -3.4], [-1.923, 5.77, -3.4], [-1.923, 9.616, -3.4], [-5.77, 5.77, -3.4], [1.923, 7.693, -2.04], [-1.923, 3.846, -2.04], [-1.923, 7.693, -2.04], [-5.77, 3.846, -2.04], [-5.77, 7.693, -2.04], [-3.846, 7.693, -0.68], [-7.693, 3.846, -0.68], [0.0, 3.846, -0.68], [0.0, 7.693, -0.68], [-3.846, 3.846, -0.68], [-3.846, 9.616, 0.68], [0.0, 1.923, 0.68], [0.0, 5.77, 0.68], [0.0, 9.616, 0.68], [-3.846, 5.77, 0.68], [-1.923, 5.77, 2.04], [-1.923, 9.616, 2.04], [-5.77, 5.77, 2.04], [1.923, 5.77, 2.04], [-1.923, 1.923, 2.04], [-1.923, 7.693, 3.4], [-5.77, 3.846, 3.4], [-5.77, 7.693, 3.4], [1.923, 7.693, 3.4], [-1.923, 3.846, 3.4], [0.0, 3.846, 4.76], [0.0, 7.693, 4.76], [-3.846, 3.846, 4.76], [-3.846, 7.693, 4.76], [-3.846, 11.539, 4.76], [-0.031, 5.756, 6.127], [-0.016, 9.63, 6.113], [-3.828, 5.758, 6.122], [-3.824, 9.623, 6.134], [-0.004, 1.923, 6.128], [1.912, 5.756, 7.438], [-5.748, 5.682, 7.464], [-1.953, 1.997, 7.465], [-1.899, 9.629, 7.532], [-1.94, 5.769, 7.545], [1.855, 7.734, 8.724], [-5.72, 7.62, 8.738], [-1.884, 7.711, 8.901], [-1.991, 3.857, 8.961], [-5.735, 3.83, 8.968], [0.08, 3.802, 10.088], [3.725, 7.678, 10.086], [-3.858, 7.676, 10.155], [0.065, 7.73, 10.259], [-3.872, 3.789, 10.51], [0.62, 5.71, 11.29], [-4.661, 9.673, 11.374], [-0.163, 1.899, 11.4], [-0.022, 9.501, 11.849], [-3.543, 5.291, 12.382], [-3.619, 7.627, 12.416], [-1.703, 2.427, 13.141], [-1.816, 8.974, 13.346], [-6.78, 5.212, 13.368], [-0.261, 5.497, 13.424], [-4.362, 10.41, 13.572], [-5.504, 7.923, 13.655], [-2.248, 4.509, 14.156], [-4.77, 5.79, 14.39], [-3.641, 2.001, 14.41], [-6.177, 3.305, 14.637], [0.27, 3.332, 14.712], [-1.116, 7.168, 14.843], [-1.01, 0.828, 14.847], [1.504, 5.909, 15.014], [-3.61, 8.509, 15.065], [-4.173, 3.968, 16.184], [-1.761, 2.758, 16.347], [-2.988, 6.435, 16.35], [0.809, 7.938, 16.353], [-6.745, 5.274, 16.403], [-1.607, 9.174, 16.45], [-0.487, 5.252, 16.459], [-5.544, 7.795, 16.526], [-4.218, 10.449, 16.537], [0.209, 3.346, 18.006], [-6.132, 3.38, 18.0], [-4.88, 5.896, 18.02], [-2.364, 4.617, 18.014], [-1.064, 0.815, 18.006], [-3.606, 2.097, 18.046], [-1.062, 7.206, 18.026], [-3.598, 8.479, 18.055], [1.49, 5.94, 18.055], [-1.673, 9.137, 19.642], [0.862, 7.865, 19.631], [-4.245, 10.429, 19.611], [-2.967, 6.548, 19.636], [-0.429, 5.279, 19.63], [-5.545, 7.835, 19.617], [-4.252, 3.994, 19.668], [-1.698, 2.716, 19.658], [-6.82, 5.278, 19.63], [-1.051, 7.202, 21.253], [1.508, 5.927, 21.206], [-3.616, 8.49, 21.189], [-2.332, 4.642, 21.265], [0.231, 3.36, 21.219], [-4.897, 5.922, 21.249], [-3.619, 2.073, 21.299], [-1.052, 0.788, 21.235], [-6.183, 3.359, 21.246], [-1.702, 9.131, 22.85], [0.876, 7.822, 22.868], [-4.269, 10.407, 22.834], [-2.974, 6.558, 22.846], [-0.4, 5.288, 22.854], [-5.541, 7.864, 22.816], [-4.266, 4.011, 22.877], [-1.689, 2.72, 22.85], [-6.813, 5.275, 22.835]]}, "structure_relaxed_in_r2scan": {"lattice_angstrom": [[3.846, 7.693, 0.0], [-7.693, 3.846, 0.0], [-2.893, -1.113, 40.172]], "species": ["Rh", "Rh", "Rh", "Rh", "Rh", "Rh", "Rh", "Rh", "Rh", "Ga", "Ga", "Ga", "Ga", "Ga", "Ga", "Ga", "Ga", "Ga", "Rh", "Rh", "Rh", "Rh", "Rh", "Rh", "Rh", "Rh", "Si", "Si", "Si", "Si", "Si", "Si", "Rh", "Si", "Si", "Si", "Si", "Si", "Si", "Si", "Si", "Si", "Si", "Si", "Si", "Si", "Si", "Si", "Si", "Si", "Si", "Si", "Si", "Si", "Si", "Si", "Si", "Si", "Si", "Si", "Si", "Si", "Si", "Si", "Si", "Si", "Si", "Si", "Si", "Si", "Si", "Si", "Si", "Si", "Si", "Si", "Si", "Si", "Si", "Si", "Si", "Si", "Si", "Si", "Si", "Si", "Si", "Si", "Si", "Si", "Si", "Si", "Si", "Si", "Si", "Si", "Si", "Si", "Si", "Si", "Si", "Si", "Si", "Si", "Si", "Si", "Si", "Si", "Si", "Si", "Si", "Si", "Si", "Si", "Si", "Si", "Rh", "Si", "Si", "Si", "Si", "Si", "Si", "Rh", "Rh", "Rh", "Rh", "Rh", "Rh", "Rh", "Rh", "Rh", "Ga", "Ga", "Ga", "Ga", "Ga", "Ga", "Ga", "Ga", "Ga", "Rh", "Rh", "Rh", "Rh", "Rh", "Rh", "Rh", "Rh", "Rh", "Ga", "Ga", "Ga", "Ga", "Ga", "Ga", "Ga", "Ga", "Ga", "Rh", "Rh", "Rh", "Rh", "Rh", "Rh", "Rh", "Rh", "Rh", "Ga", "Ga", "Ga", "Ga", "Ga", "Ga", "Ga", "Ga", "Ga"], "cartesian_positions_angstrom": [[-0.724, 3.186, -15.773], [-4.547, 8.313, -15.779], [-0.732, 9.584, -15.796], [1.836, 8.31, -15.706], [-5.841, 5.753, -15.742], [-2.014, 7.055, -15.674], [-3.301, 4.483, -15.657], [0.546, 5.749, -15.665], [-3.274, 10.874, -15.639], [-2.759, 2.524, -14.151], [2.463, 6.328, -14.134], [-0.018, 1.242, -14.108], [-5.18, 3.821, -14.088], [-0.1, 7.709, -14.061], [1.336, 3.807, -14.106], [-2.623, 8.937, -14.065], [-1.431, 5.213, -14.058], [-3.978, 6.445, -14.03], [-0.739, 3.21, -12.87], [-3.32, 10.75, -12.483], [1.84, 8.295, -12.468], [0.606, 5.689, -12.417], [-2.015, 7.186, -12.333], [-3.431, 4.648, -12.295], [-0.675, 9.794, -12.011], [-4.662, 8.047, -11.87], [-5.569, 4.41, -11.416], [-2.247, 2.66, -11.209], [-0.029, 7.594, -11.129], [0.862, 3.621, -11.096], [2.574, 6.424, -11.021], [-2.726, 9.034, -10.903], [0.084, 1.543, -10.566], [-3.795, 6.153, -10.478], [-0.004, 5.504, -9.928], [0.01, 9.319, -9.619], [-5.8, 5.747, -9.068], [-2.054, 5.772, -8.868], [-1.604, 1.956, -8.852], [1.981, 5.89, -8.78], [-2.075, 9.552, -8.684], [-5.721, 7.672, -7.59], [-5.791, 3.915, -7.531], [-1.941, 3.852, -7.497], [1.954, 7.771, -7.432], [-1.946, 7.619, -7.399], [0.011, 7.701, -6.1], [-3.864, 3.827, -6.137], [-3.884, 7.665, -6.105], [-7.667, 3.866, -6.103], [0.027, 3.871, -6.171], [0.0, 9.616, -4.76], [-3.846, 5.77, -4.76], [-3.846, 9.616, -4.76], [0.0, 1.923, -4.76], [0.0, 5.77, -4.76], [1.923, 5.77, -3.4], [-1.923, 1.923, -3.4], [-1.923, 5.77, -3.4], [-1.923, 9.616, -3.4], [-5.77, 5.77, -3.4], [1.923, 7.693, -2.04], [-1.923, 3.846, -2.04], [-1.923, 7.693, -2.04], [-5.77, 3.846, -2.04], [-5.77, 7.693, -2.04], [-3.846, 7.693, -0.68], [-7.693, 3.846, -0.68], [0.0, 3.846, -0.68], [0.0, 7.693, -0.68], [-3.846, 3.846, -0.68], [-3.846, 9.616, 0.68], [0.0, 1.923, 0.68], [0.0, 5.77, 0.68], [0.0, 9.616, 0.68], [-3.846, 5.77, 0.68], [-1.923, 5.77, 2.04], [-1.923, 9.616, 2.04], [-5.77, 5.77, 2.04], [1.923, 5.77, 2.04], [-1.923, 1.923, 2.04], [-1.923, 7.693, 3.4], [-5.77, 3.846, 3.4], [-5.77, 7.693, 3.4], [1.923, 7.693, 3.4], [-1.923, 3.846, 3.4], [0.0, 3.846, 4.76], [0.0, 7.693, 4.76], [-3.846, 3.846, 4.76], [-3.846, 7.693, 4.76], [-3.846, 11.539, 4.76], [-0.026, 5.754, 6.129], [-0.015, 9.629, 6.112], [-3.83, 5.759, 6.12], [-3.828, 9.624, 6.133], [-0.002, 1.927, 6.127], [1.914, 5.756, 7.449], [-5.748, 5.69, 7.466], [-1.95, 1.995, 7.461], [-1.902, 9.639, 7.524], [-1.94, 5.764, 7.537], [1.851, 7.738, 8.724], [-5.716, 7.623, 8.755], [-1.89, 7.712, 8.876], [-2.0, 3.854, 8.949], [-5.739, 3.839, 8.961], [0.067, 3.811, 10.078], [3.725, 7.69, 10.084], [-3.841, 7.7, 10.176], [0.042, 7.725, 10.237], [-3.878, 3.796, 10.496], [0.608, 5.72, 11.277], [-4.687, 9.675, 11.346], [-0.153, 1.908, 11.396], [-0.001, 9.502, 11.808], [-3.505, 5.318, 12.347], [-3.597, 7.664, 12.452], [-1.743, 2.404, 13.096], [-1.789, 9.004, 13.349], [-6.768, 5.234, 13.364], [-0.268, 5.474, 13.414], [-4.351, 10.345, 13.566], [-5.493, 7.916, 13.693], [-2.237, 4.49, 14.114], [-4.751, 5.788, 14.352], [-3.639, 1.999, 14.427], [-6.187, 3.311, 14.602], [0.272, 3.323, 14.726], [-1.146, 7.154, 14.79], [-0.983, 0.815, 14.82], [1.487, 5.914, 15.008], [-3.608, 8.52, 15.105], [-4.167, 3.958, 16.148], [-1.784, 2.735, 16.338], [-2.993, 6.418, 16.337], [0.788, 7.962, 16.327], [-6.736, 5.278, 16.39], [-1.578, 9.184, 16.442], [-0.505, 5.243, 16.448], [-5.554, 7.798, 16.527], [-4.214, 10.466, 16.527], [0.204, 3.346, 17.997], [-6.129, 3.389, 17.989], [-4.882, 5.908, 18.038], [-2.371, 4.608, 18.014], [-1.062, 0.812, 18.003], [-3.61, 2.078, 18.118], [-1.067, 7.191, 18.014], [-3.591, 8.491, 18.046], [1.487, 5.949, 18.042], [-1.675, 9.131, 19.645], [0.857, 7.86, 19.634], [-4.241, 10.429, 19.601], [-2.966, 6.545, 19.633], [-0.439, 5.274, 19.623], [-5.545, 7.835, 19.594], [-4.259, 3.997, 19.674], [-1.695, 2.715, 19.665], [-6.817, 5.277, 19.629], [-1.049, 7.198, 21.249], [1.508, 5.923, 21.186], [-3.619, 8.491, 21.151], [-2.333, 4.638, 21.262], [0.241, 3.361, 21.204], [-4.896, 5.926, 21.261], [-3.619, 2.073, 21.329], [-1.052, 0.784, 21.234], [-6.186, 3.358, 21.239], [-1.715, 9.128, 22.844], [0.874, 7.811, 22.856], [-4.263, 10.396, 22.828], [-2.971, 6.554, 22.841], [-0.41, 5.283, 22.848], [-5.536, 7.866, 22.803], [-4.273, 4.019, 22.88], [-1.677, 2.73, 22.848], [-6.811, 5.271, 22.833]]}}, {"contact_face": "(100)", "contact_strains_percent": [1.3, 1.3], "area_angstrom2": 74.0, "formula": "Ga33Rh43Si77", "electron_barrier_eV": 0.58, "hole_barrier_eV": 0.54, "interface_energy_J_per_m2": 0.62, "rough_electron_barriers_at_the_semiconductors_upper_and_lower_faces_from_the_field_in_its_middle_eV": [0.42, 0.73], "depth_of_the_deepest_atom_whose_bonding_differs_from_the_bulks_angstrom": 5.5, "k_mesh": [4, 4, 1], "largest_force_eV_per_angstrom": 0.04, "relaxation_settled": true, "thickest_mixed_layer_angstrom": 1.6, "contact_atoms": 76, "contact_atoms_over_3.6_angstrom_from_the_semiconductors": 44, "structure_from_the_learned_potential": {"lattice_angstrom": [[3.846, 7.693, 0.0], [-7.693, 3.846, 0.0], [2.682, 0.65, 34.171]], "species": ["Rh", "Rh", "Rh", "Rh", "Rh", "Rh", "Rh", "Rh", "Ga", "Ga", "Ga", "Ga", "Ga", "Ga", "Ga", "Ga", "Rh", "Rh", "Rh", "Rh", "Rh", "Rh", "Rh", "Si", "Si", "Si", "Si", "Rh", "Si", "Ga", "Si", "Si", "Rh", "Si", "Si", "Si", "Si", "Si", "Si", "Si", "Si", "Si", "Si", "Si", "Si", "Si", "Si", "Si", "Si", "Si", "Si", "Si", "Si", "Si", "Si", "Si", "Si", "Si", "Si", "Si", "Si", "Si", "Si", "Si", "Si", "Si", "Si", "Si", "Si", "Si", "Si", "Si", "Si", "Si", "Si", "Si", "Si", "Si", "Si", "Si", "Si", "Si", "Si", "Si", "Si", "Si", "Si", "Si", "Si", "Si", "Si", "Si", "Si", "Si", "Si", "Si", "Rh", "Si", "Rh", "Si", "Si", "Si", "Si", "Si", "Si", "Rh", "Rh", "Rh", "Rh", "Rh", "Rh", "Rh", "Rh", "Ga", "Ga", "Ga", "Ga", "Ga", "Ga", "Ga", "Ga", "Rh", "Rh", "Rh", "Rh", "Rh", "Rh", "Rh", "Rh", "Ga", "Ga", "Ga", "Ga", "Ga", "Ga", "Ga", "Ga", "Rh", "Rh", "Rh", "Rh", "Rh", "Rh", "Rh", "Rh", "Ga", "Ga", "Ga", "Ga", "Ga", "Ga", "Ga", "Ga"], "cartesian_positions_angstrom": [[-1.721, 1.95, -14.239], [1.166, 2.913, -14.2], [-2.699, 4.848, -14.215], [3.047, 6.75, -14.197], [-5.586, 3.856, -14.195], [-3.668, 7.747, -14.172], [0.234, 5.843, -14.123], [-0.76, 8.683, -14.129], [-4.66, 5.809, -12.741], [-0.676, 3.949, -12.728], [-1.739, 6.763, -12.718], [0.206, 0.952, -12.761], [-3.674, 2.879, -12.677], [2.094, 4.875, -12.623], [-2.729, 9.684, -12.683], [1.27, 7.61, -12.385], [-1.591, 2.107, -11.404], [-2.727, 4.845, -11.313], [-5.639, 3.903, -11.199], [1.332, 3.014, -10.948], [-0.923, 8.613, -11.092], [-3.676, 7.77, -11.162], [-0.004, 5.721, -10.986], [-3.633, 10.01, -10.169], [-4.335, 5.833, -10.028], [0.068, 1.016, -10.08], [-1.797, 6.772, -9.792], [2.001, 7.445, -9.759], [1.812, 5.062, -9.555], [-1.054, 3.883, -9.623], [-3.124, 1.798, -9.634], [-1.756, 9.647, -8.862], [-3.937, 3.818, -8.723], [-6.051, 5.674, -8.48], [-1.886, 7.672, -7.566], [-5.816, 7.754, -7.456], [1.913, 8.239, -7.527], [-1.867, 3.085, -7.455], [0.019, 7.704, -6.166], [-3.785, 3.842, -6.129], [-3.826, 7.694, -6.183], [-7.834, 3.844, -6.082], [-0.046, 3.847, -6.107], [-1.992, 11.404, -7.221], [0.0, 9.616, -4.76], [-3.846, 5.77, -4.76], [-3.846, 9.616, -4.76], [0.0, 1.923, -4.76], [0.0, 5.77, -4.76], [1.923, 5.77, -3.4], [-1.923, 1.923, -3.4], [-1.923, 5.77, -3.4], [-1.923, 9.616, -3.4], [-5.77, 5.77, -3.4], [1.923, 7.693, -2.04], [-1.923, 3.846, -2.04], [-1.923, 7.693, -2.04], [-5.77, 3.846, -2.04], [-5.77, 7.693, -2.04], [-3.846, 7.693, -0.68], [-7.693, 3.846, -0.68], [0.0, 3.846, -0.68], [0.0, 7.693, -0.68], [-3.846, 3.846, -0.68], [-3.846, 9.616, 0.68], [0.0, 1.923, 0.68], [0.0, 5.77, 0.68], [0.0, 9.616, 0.68], [-3.846, 5.77, 0.68], [-1.923, 5.77, 2.04], [-1.923, 9.616, 2.04], [-5.77, 5.77, 2.04], [1.923, 5.77, 2.04], [-1.923, 1.923, 2.04], [-1.923, 7.693, 3.4], [-5.77, 3.846, 3.4], [-5.77, 7.693, 3.4], [1.923, 7.693, 3.4], [-1.923, 3.846, 3.4], [0.0, 3.846, 4.76], [0.0, 7.693, 4.76], [-3.846, 3.846, 4.76], [-3.846, 7.693, 4.76], [-3.846, 11.539, 4.76], [-1.917, 9.388, 7.402], [0.045, 5.787, 6.234], [0.09, 9.622, 6.135], [-3.76, 5.774, 6.063], [-3.816, 9.595, 6.1], [0.051, 1.922, 6.145], [-5.61, 5.79, 7.438], [-6.057, 8.149, 7.638], [-1.856, 1.575, 7.472], [-1.942, 5.885, 7.516], [1.684, 6.952, 7.722], [-2.092, 11.355, 8.649], [-4.207, 9.513, 8.454], [-0.053, 3.799, 9.305], [-3.773, 2.228, 8.802], [-2.294, 4.009, 8.852], [-2.118, 7.709, 9.059], [-5.631, 8.456, 10.021], [3.624, 8.188, 9.741], [0.745, 7.355, 9.82], [-4.802, 5.632, 9.815], [-1.953, 11.427, 11.018], [0.114, 5.408, 11.16], [-6.731, 6.472, 11.097], [-3.712, 7.445, 10.872], [-4.819, 10.32, 11.21], [1.871, 9.179, 11.019], [-0.971, 8.268, 11.09], [-2.963, 4.52, 11.057], [-0.044, 10.284, 12.434], [-1.049, 3.54, 12.527], [-3.864, 12.26, 12.609], [-2.845, 9.365, 12.507], [-5.76, 8.362, 12.711], [-1.931, 6.395, 12.503], [-4.779, 5.515, 12.603], [0.94, 7.426, 12.65], [-6.745, 6.443, 14.068], [-0.041, 5.5, 14.107], [-1.927, 11.257, 14.028], [-3.825, 7.42, 14.013], [-4.804, 10.304, 14.117], [-2.912, 4.52, 14.066], [-0.975, 8.395, 14.058], [1.901, 9.358, 14.071], [-2.886, 9.343, 15.536], [-1.94, 6.455, 15.536], [0.944, 7.418, 15.563], [-5.78, 8.381, 15.566], [-4.816, 5.493, 15.538], [-0.02, 10.301, 15.528], [-0.98, 3.57, 15.548], [-3.858, 12.224, 15.56], [-3.856, 7.42, 17.0], [-2.9, 4.527, 17.032], [-0.013, 5.494, 17.037], [-6.741, 6.456, 17.001], [-1.935, 11.26, 16.997], [-0.975, 8.379, 17.029], [1.902, 9.335, 17.038], [-4.821, 10.304, 17.061], [-2.898, 9.34, 18.502], [-1.933, 6.457, 18.495], [0.956, 7.425, 18.531], [-5.775, 8.383, 18.523], [-4.827, 5.485, 18.488], [-0.012, 10.291, 18.516], [-0.969, 3.551, 18.517], [-3.862, 12.241, 18.529]]}, "structure_relaxed_in_r2scan": {"lattice_angstrom": [[3.846, 7.693, 0.0], [-7.693, 3.846, 0.0], [2.702, 0.642, 34.167]], "species": ["Rh", "Rh", "Rh", "Rh", "Rh", "Rh", "Rh", "Rh", "Ga", "Ga", "Ga", "Ga", "Ga", "Ga", "Ga", "Ga", "Rh", "Rh", "Rh", "Rh", "Rh", "Rh", "Rh", "Si", "Si", "Si", "Si", "Rh", "Si", "Ga", "Si", "Si", "Rh", "Si", "Si", "Si", "Si", "Si", "Si", "Si", "Si", "Si", "Si", "Si", "Si", "Si", "Si", "Si", "Si", "Si", "Si", "Si", "Si", "Si", "Si", "Si", "Si", "Si", "Si", "Si", "Si", "Si", "Si", "Si", "Si", "Si", "Si", "Si", "Si", "Si", "Si", "Si", "Si", "Si", "Si", "Si", "Si", "Si", "Si", "Si", "Si", "Si", "Si", "Si", "Si", "Si", "Si", "Si", "Si", "Si", "Si", "Si", "Si", "Si", "Si", "Si", "Rh", "Si", "Rh", "Si", "Si", "Si", "Si", "Si", "Si", "Rh", "Rh", "Rh", "Rh", "Rh", "Rh", "Rh", "Rh", "Ga", "Ga", "Ga", "Ga", "Ga", "Ga", "Ga", "Ga", "Rh", "Rh", "Rh", "Rh", "Rh", "Rh", "Rh", "Rh", "Ga", "Ga", "Ga", "Ga", "Ga", "Ga", "Ga", "Ga", "Rh", "Rh", "Rh", "Rh", "Rh", "Rh", "Rh", "Rh", "Ga", "Ga", "Ga", "Ga", "Ga", "Ga", "Ga", "Ga"], "cartesian_positions_angstrom": [[-1.764, 2.007, -14.26], [1.11, 2.948, -14.235], [-2.746, 4.894, -14.237], [3.008, 6.8, -14.203], [-5.608, 3.893, -14.21], [-3.705, 7.767, -14.157], [0.178, 5.875, -14.141], [-0.81, 8.721, -14.144], [-4.701, 5.852, -12.748], [-0.747, 3.992, -12.74], [-1.762, 6.8, -12.695], [0.156, 0.976, -12.74], [-3.709, 2.922, -12.668], [2.063, 4.933, -12.627], [-2.8, 9.701, -12.683], [1.2, 7.651, -12.362], [-1.646, 2.144, -11.406], [-2.773, 4.942, -11.296], [-5.657, 3.925, -11.236], [1.222, 2.984, -11.121], [-0.976, 8.676, -11.132], [-3.765, 7.758, -11.094], [-0.006, 5.679, -10.991], [-3.608, 10.052, -10.173], [-4.508, 5.773, -10.039], [0.077, 1.085, -10.021], [-1.804, 6.784, -9.825], [2.05, 7.456, -9.766], [1.908, 5.031, -9.648], [-1.104, 3.88, -9.611], [-3.149, 1.738, -9.636], [-1.789, 9.668, -8.84], [-3.932, 3.737, -8.684], [-6.082, 5.635, -8.351], [-1.89, 7.664, -7.584], [-5.806, 7.767, -7.487], [1.916, 8.254, -7.528], [-1.842, 3.052, -7.426], [0.022, 7.705, -6.17], [-3.752, 3.836, -6.095], [-3.829, 7.694, -6.184], [-7.84, 3.84, -6.071], [-0.026, 3.854, -6.107], [-1.958, 11.374, -7.132], [0.0, 9.616, -4.76], [-3.846, 5.77, -4.76], [-3.846, 9.616, -4.76], [0.0, 1.923, -4.76], [0.0, 5.77, -4.76], [1.923, 5.77, -3.4], [-1.923, 1.923, -3.4], [-1.923, 5.77, -3.4], [-1.923, 9.616, -3.4], [-5.77, 5.77, -3.4], [1.923, 7.693, -2.04], [-1.923, 3.846, -2.04], [-1.923, 7.693, -2.04], [-5.77, 3.846, -2.04], [-5.77, 7.693, -2.04], [-3.846, 7.693, -0.68], [-7.693, 3.846, -0.68], [0.0, 3.846, -0.68], [0.0, 7.693, -0.68], [-3.846, 3.846, -0.68], [-3.846, 9.616, 0.68], [0.0, 1.923, 0.68], [0.0, 5.77, 0.68], [0.0, 9.616, 0.68], [-3.846, 5.77, 0.68], [-1.923, 5.77, 2.04], [-1.923, 9.616, 2.04], [-5.77, 5.77, 2.04], [1.923, 5.77, 2.04], [-1.923, 1.923, 2.04], [-1.923, 7.693, 3.4], [-5.77, 3.846, 3.4], [-5.77, 7.693, 3.4], [1.923, 7.693, 3.4], [-1.923, 3.846, 3.4], [0.0, 3.846, 4.76], [0.0, 7.693, 4.76], [-3.846, 3.846, 4.76], [-3.846, 7.693, 4.76], [-3.846, 11.539, 4.76], [-1.9, 9.374, 7.384], [0.054, 5.774, 6.239], [0.158, 9.622, 6.157], [-3.776, 5.772, 6.071], [-3.824, 9.603, 6.082], [0.056, 1.91, 6.093], [-5.649, 5.666, 7.445], [-6.012, 8.056, 7.591], [-1.606, 1.484, 7.666], [-1.952, 5.845, 7.531], [1.766, 6.877, 7.659], [-2.242, 11.29, 8.707], [-4.14, 9.346, 8.432], [-0.065, 3.751, 9.217], [-3.689, 2.084, 8.586], [-2.349, 3.973, 8.903], [-2.202, 7.677, 9.048], [-5.698, 8.517, 9.985], [3.588, 8.567, 9.714], [0.79, 7.46, 9.756], [-4.782, 5.576, 9.813], [-2.018, 11.441, 11.059], [0.043, 5.44, 11.078], [-6.768, 6.48, 11.052], [-3.804, 7.457, 10.877], [-4.882, 10.488, 11.066], [1.777, 9.322, 11.124], [-1.016, 8.286, 11.021], [-2.984, 4.541, 11.101], [-0.131, 10.323, 12.447], [-1.052, 3.582, 12.524], [-3.934, 12.306, 12.597], [-2.925, 9.401, 12.441], [-5.802, 8.447, 12.635], [-1.97, 6.464, 12.472], [-4.826, 5.564, 12.596], [0.904, 7.461, 12.591], [-6.769, 6.503, 14.04], [-0.08, 5.554, 14.054], [-1.985, 11.299, 14.027], [-3.878, 7.484, 13.996], [-4.848, 10.345, 14.079], [-2.945, 4.574, 14.057], [-1.011, 8.436, 14.03], [1.871, 9.4, 14.115], [-2.919, 9.382, 15.517], [-1.976, 6.498, 15.51], [0.911, 7.458, 15.541], [-5.812, 8.421, 15.535], [-4.847, 5.534, 15.52], [-0.057, 10.342, 15.521], [-1.009, 3.613, 15.533], [-3.896, 12.27, 15.55], [-3.879, 7.457, 16.976], [-2.927, 4.564, 17.011], [-0.038, 5.534, 16.996], [-6.768, 6.492, 16.983], [-1.967, 11.298, 16.985], [-1.005, 8.41, 17.021], [1.867, 9.369, 17.054], [-4.848, 10.338, 17.046], [-2.918, 9.378, 18.504], [-1.964, 6.484, 18.478], [0.929, 7.456, 18.522], [-5.808, 8.418, 18.496], [-4.85, 5.512, 18.479], [-0.047, 10.326, 18.517], [-0.992, 3.59, 18.5], [-3.885, 12.272, 18.532]]}}, {"contact_face": "(110)", "contact_strains_percent": [1.3, -4.5], "area_angstrom2": 74.0, "formula": "Ga38Rh45Si90", "electron_barrier_eV": 0.69, "hole_barrier_eV": 0.43, "interface_energy_J_per_m2": 0.65, "rough_electron_barriers_at_the_semiconductors_upper_and_lower_faces_from_the_field_in_its_middle_eV": [0.82, 0.56], "k_mesh": [4, 4, 1], "largest_force_eV_per_angstrom": 0.076, "relaxation_settled": true, "thickest_mixed_layer_angstrom": 2.8, "contact_atoms": 83, "contact_atoms_over_3.6_angstrom_from_the_semiconductors": 45, "structure_from_the_learned_potential": {"lattice_angstrom": [[3.846, 7.693, 0.0], [-7.693, 3.846, 0.0], [1.192, -2.169, 39.142]], "species": ["Ga", "Ga", "Ga", "Ga", "Ga", "Ga", "Rh", "Rh", "Rh", "Rh", "Rh", "Rh", "Si", "Si", "Rh", "Rh", "Ga", "Ga", "Rh", "Ga", "Ga", "Rh", "Rh", "Rh", "Si", "Rh", "Si", "Si", "Si", "Si", "Si", "Si", "Si", "Si", "Si", "Si", "Si", "Si", "Si", "Si", "Si", "Si", "Si", "Si", "Si", "Si", "Si", "Si", "Si", "Si", "Si", "Si", "Si", "Si", "Si", "Si", "Si", "Si", "Si", "Si", "Si", "Si", "Si", "Si", "Si", "Si", "Si", "Si", "Si", "Si", "Si", "Si", "Si", "Si", "Si", "Si", "Si", "Si", "Si", "Si", "Si", "Si", "Si", "Si", "Si", "Si", "Si", "Si", "Si", "Si", "Si", "Si", "Si", "Si", "Si", "Si", "Si", "Si", "Si", "Si", "Si", "Si", "Si", "Si", "Si", "Si", "Si", "Rh", "Rh", "Si", "Si", "Rh", "Si", "Si", "Si", "Rh", "Rh", "Ga", "Ga", "Rh", "Ga", "Si", "Rh", "Rh", "Rh", "Ga", "Rh", "Rh", "Rh", "Rh", "Rh", "Ga", "Ga", "Ga", "Ga", "Ga", "Ga", "Rh", "Ga", "Rh", "Ga", "Rh", "Ga", "Rh", "Ga", "Rh", "Ga", "Rh", "Ga", "Rh", "Ga", "Rh", "Ga", "Rh", "Ga", "Rh", "Ga", "Rh", "Ga", "Rh", "Ga", "Rh", "Ga", "Rh", "Ga", "Rh", "Ga", "Rh", "Ga", "Rh", "Ga", "Rh", "Ga"], "cartesian_positions_angstrom": [[-1.423, 6.441, -15.188], [1.11, 5.227, -15.17], [-4.017, 7.792, -15.168], [-3.309, 2.64, -15.074], [-0.849, 1.358, -14.996], [-5.946, 3.944, -15.031], [-1.75, 9.105, -15.19], [-6.256, 6.465, -15.162], [-3.684, 5.185, -15.157], [0.755, 7.78, -15.192], [-1.093, 3.912, -15.15], [-4.368, 10.372, -15.124], [0.188, 3.285, -13.219], [-0.543, 8.368, -13.19], [-2.648, 7.193, -13.131], [-5.357, 8.353, -12.954], [1.844, 7.106, -13.013], [-3.174, 9.932, -12.969], [-4.576, 3.123, -12.91], [-4.869, 5.756, -12.914], [-2.495, 4.449, -12.886], [-0.339, 5.508, -12.689], [0.53, 1.106, -12.658], [0.764, 8.692, -11.218], [-3.92, 7.563, -11.145], [-1.96, 8.974, -11.052], [0.944, 4.591, -10.929], [2.983, 7.954, -10.96], [-0.737, 6.861, -10.787], [-4.054, 3.09, -10.56], [0.365, 2.288, -10.399], [-3.878, 5.514, -9.897], [-3.876, 9.891, -9.867], [-1.872, 1.943, -9.223], [1.785, 5.611, -8.88], [-1.83, 5.881, -8.861], [-1.853, 9.72, -8.752], [-5.794, 5.745, -8.675], [1.87, 7.724, -7.651], [-1.849, 3.828, -7.63], [-1.906, 7.746, -7.439], [1.923, 3.835, -7.391], [-5.795, 3.862, -7.356], [0.032, 7.708, -6.134], [-3.777, 3.851, -6.153], [-3.827, 7.705, -6.09], [-7.782, 3.831, -6.136], [-0.025, 3.829, -6.115], [0.0, 9.616, -4.76], [-3.846, 5.77, -4.76], [-3.846, 9.616, -4.76], [0.0, 1.923, -4.76], [0.0, 5.77, -4.76], [1.923, 5.77, -3.4], [-1.923, 1.923, -3.4], [-1.923, 5.77, -3.4], [-1.923, 9.616, -3.4], [-5.77, 5.77, -3.4], [1.923, 7.693, -2.04], [-1.923, 3.846, -2.04], [-1.923, 7.693, -2.04], [-5.77, 3.846, -2.04], [-5.77, 7.693, -2.04], [-3.846, 7.693, -0.68], [-7.693, 3.846, -0.68], [0.0, 3.846, -0.68], [0.0, 7.693, -0.68], [-3.846, 3.846, -0.68], [-3.846, 9.616, 0.68], [0.0, 1.923, 0.68], [0.0, 5.77, 0.68], [0.0, 9.616, 0.68], [-3.846, 5.77, 0.68], [-1.923, 5.77, 2.04], [-1.923, 9.616, 2.04], [-5.77, 5.77, 2.04], [1.923, 5.77, 2.04], [-1.923, 1.923, 2.04], [-1.923, 7.693, 3.4], [-5.77, 3.846, 3.4], [-5.77, 7.693, 3.4], [1.923, 7.693, 3.4], [-1.923, 3.846, 3.4], [0.0, 3.846, 4.76], [0.0, 7.693, 4.76], [-3.846, 3.846, 4.76], [-3.846, 7.693, 4.76], [-3.846, 11.539, 4.76], [-0.001, 5.77, 6.111], [-0.024, 9.634, 6.123], [-3.825, 5.732, 6.126], [-3.852, 9.628, 6.146], [-0.014, 1.925, 6.132], [-1.968, 1.911, 7.475], [-1.898, 5.605, 7.489], [-5.752, 5.815, 7.473], [1.901, 5.828, 7.498], [-1.93, 9.664, 7.535], [-1.92, 7.574, 8.713], [1.851, 3.904, 8.836], [1.868, 7.744, 8.884], [-1.625, 3.694, 8.971], [-5.904, 3.926, 8.954], [-3.774, 8.304, 9.951], [-0.134, 7.607, 10.189], [-4.168, 4.747, 10.327], [-0.213, 0.82, 10.276], [0.244, 3.266, 10.442], [-2.572, 6.537, 11.011], [-2.921, 10.237, 11.042], [-0.344, 5.381, 11.187], [-2.404, 3.635, 11.231], [-5.184, 6.747, 11.298], [-0.267, 9.677, 11.352], [-0.698, 2.398, 12.56], [3.444, 7.646, 12.563], [1.116, 4.059, 13.067], [1.022, 6.716, 13.137], [-6.034, 4.966, 13.14], [-1.845, 9.973, 13.205], [-4.344, 9.043, 13.227], [-1.967, 7.65, 13.248], [-2.786, 1.586, 13.294], [-1.366, 5.41, 13.297], [-4.061, 6.484, 13.449], [-3.468, 3.959, 13.471], [-0.074, 1.923, 14.882], [-0.465, 7.155, 15.303], [2.044, 5.73, 15.43], [-3.027, 8.377, 15.404], [-5.04, 4.438, 15.418], [-3.424, 10.908, 15.272], [-0.257, 4.451, 15.324], [-5.459, 7.029, 15.381], [-0.624, 9.666, 15.4], [1.77, 8.296, 15.444], [-2.71, 5.715, 15.485], [-1.501, 5.046, 17.581], [0.728, 6.334, 17.519], [0.433, 8.896, 17.585], [-1.209, 2.503, 17.336], [-4.072, 6.35, 17.514], [-1.796, 7.631, 17.509], [-2.115, 10.22, 17.525], [-3.692, 3.76, 17.48], [1.006, 3.73, 17.514], [-4.386, 8.911, 17.525], [3.006, 7.633, 17.534], [-6.34, 5.069, 17.488], [-2.482, 3.079, 19.67], [-0.234, 4.377, 19.686], [-0.553, 6.954, 19.707], [1.701, 8.223, 19.711], [-5.036, 4.38, 19.663], [-2.801, 5.666, 19.68], [-3.114, 8.242, 19.656], [-0.882, 9.518, 19.714], [0.082, 1.812, 19.64], [-5.369, 6.949, 19.655], [2.015, 5.672, 19.684], [-3.425, 10.796, 19.696], [0.395, 8.85, 21.869], [-1.207, 2.429, 21.805], [-1.534, 4.996, 21.827], [0.716, 6.29, 21.812], [-2.179, 10.109, 21.884], [-3.765, 3.698, 21.815], [-4.101, 6.257, 21.806], [-1.869, 7.569, 21.835], [2.975, 7.582, 21.856], [-6.334, 4.984, 21.808], [1.034, 3.702, 21.789], [-4.407, 8.844, 21.807]]}, "structure_relaxed_in_r2scan": {"lattice_angstrom": [[3.846, 7.693, 0.0], [-7.693, 3.846, 0.0], [1.217, -2.132, 39.122]], "species": ["Ga", "Ga", "Ga", "Ga", "Ga", "Ga", "Rh", "Rh", "Rh", "Rh", "Rh", "Rh", "Si", "Si", "Rh", "Rh", "Ga", "Ga", "Rh", "Ga", "Ga", "Rh", "Rh", "Rh", "Si", "Rh", "Si", "Si", "Si", "Si", "Si", "Si", "Si", "Si", "Si", "Si", "Si", "Si", "Si", "Si", "Si", "Si", "Si", "Si", "Si", "Si", "Si", "Si", "Si", "Si", "Si", "Si", "Si", "Si", "Si", "Si", "Si", "Si", "Si", "Si", "Si", "Si", "Si", "Si", "Si", "Si", "Si", "Si", "Si", "Si", "Si", "Si", "Si", "Si", "Si", "Si", "Si", "Si", "Si", "Si", "Si", "Si", "Si", "Si", "Si", "Si", "Si", "Si", "Si", "Si", "Si", "Si", "Si", "Si", "Si", "Si", "Si", "Si", "Si", "Si", "Si", "Si", "Si", "Si", "Si", "Si", "Si", "Rh", "Rh", "Si", "Si", "Rh", "Si", "Si", "Si", "Rh", "Rh", "Ga", "Ga", "Rh", "Ga", "Si", "Rh", "Rh", "Rh", "Ga", "Rh", "Rh", "Rh", "Rh", "Rh", "Ga", "Ga", "Ga", "Ga", "Ga", "Ga", "Rh", "Ga", "Rh", "Ga", "Rh", "Ga", "Rh", "Ga", "Rh", "Ga", "Rh", "Ga", "Rh", "Ga", "Rh", "Ga", "Rh", "Ga", "Rh", "Ga", "Rh", "Ga", "Rh", "Ga", "Rh", "Ga", "Rh", "Ga", "Rh", "Ga", "Rh", "Ga", "Rh", "Ga", "Rh", "Ga"], "cartesian_positions_angstrom": [[-1.434, 6.431, -15.14], [1.088, 5.237, -15.146], [-4.032, 7.787, -15.146], [-3.318, 2.631, -15.071], [-0.855, 1.341, -14.992], [-5.966, 3.942, -15.012], [-1.763, 9.105, -15.185], [-6.27, 6.461, -15.147], [-3.688, 5.168, -15.12], [0.741, 7.788, -15.192], [-1.104, 3.898, -15.167], [-4.381, 10.366, -15.129], [0.142, 3.306, -13.217], [-0.551, 8.359, -13.194], [-2.677, 7.248, -13.114], [-5.378, 8.372, -12.968], [1.867, 7.118, -13.006], [-3.186, 9.939, -12.957], [-4.583, 3.122, -12.933], [-4.83, 5.764, -12.852], [-2.492, 4.412, -12.847], [-0.371, 5.514, -12.669], [0.557, 1.15, -12.648], [0.779, 8.669, -11.224], [-3.973, 7.605, -11.118], [-1.944, 9.007, -11.031], [0.96, 4.586, -10.916], [3.015, 7.98, -10.945], [-0.759, 6.881, -10.767], [-4.024, 3.11, -10.577], [0.357, 2.315, -10.359], [-3.883, 5.509, -9.912], [-3.869, 9.9, -9.873], [-1.862, 1.934, -9.222], [1.798, 5.618, -8.878], [-1.843, 5.888, -8.851], [-1.86, 9.698, -8.74], [-5.785, 5.737, -8.667], [1.879, 7.727, -7.652], [-1.852, 3.829, -7.64], [-1.912, 7.739, -7.425], [1.93, 3.832, -7.39], [-5.785, 3.851, -7.354], [0.037, 7.708, -6.135], [-3.775, 3.852, -6.152], [-3.829, 7.705, -6.082], [-7.779, 3.826, -6.136], [-0.026, 3.828, -6.122], [0.0, 9.616, -4.76], [-3.846, 5.77, -4.76], [-3.846, 9.616, -4.76], [0.0, 1.923, -4.76], [0.0, 5.77, -4.76], [1.923, 5.77, -3.4], [-1.923, 1.923, -3.4], [-1.923, 5.77, -3.4], [-1.923, 9.616, -3.4], [-5.77, 5.77, -3.4], [1.923, 7.693, -2.04], [-1.923, 3.846, -2.04], [-1.923, 7.693, -2.04], [-5.77, 3.846, -2.04], [-5.77, 7.693, -2.04], [-3.846, 7.693, -0.68], [-7.693, 3.846, -0.68], [0.0, 3.846, -0.68], [0.0, 7.693, -0.68], [-3.846, 3.846, -0.68], [-3.846, 9.616, 0.68], [0.0, 1.923, 0.68], [0.0, 5.77, 0.68], [0.0, 9.616, 0.68], [-3.846, 5.77, 0.68], [-1.923, 5.77, 2.04], [-1.923, 9.616, 2.04], [-5.77, 5.77, 2.04], [1.923, 5.77, 2.04], [-1.923, 1.923, 2.04], [-1.923, 7.693, 3.4], [-5.77, 3.846, 3.4], [-5.77, 7.693, 3.4], [1.923, 7.693, 3.4], [-1.923, 3.846, 3.4], [0.0, 3.846, 4.76], [0.0, 7.693, 4.76], [-3.846, 3.846, 4.76], [-3.846, 7.693, 4.76], [-3.846, 11.539, 4.76], [-0.0, 5.778, 6.101], [-0.022, 9.638, 6.116], [-3.827, 5.73, 6.126], [-3.843, 9.625, 6.152], [-0.011, 1.927, 6.131], [-1.969, 1.93, 7.475], [-1.892, 5.618, 7.484], [-5.752, 5.824, 7.474], [1.9, 5.837, 7.489], [-1.912, 9.678, 7.539], [-1.912, 7.587, 8.709], [1.858, 3.923, 8.823], [1.873, 7.752, 8.882], [-1.604, 3.721, 8.951], [-5.883, 3.938, 8.966], [-3.783, 8.311, 9.925], [-0.116, 7.641, 10.205], [-4.162, 4.778, 10.376], [-0.199, 0.853, 10.268], [0.264, 3.316, 10.453], [-2.501, 6.562, 11.024], [-2.93, 10.245, 11.016], [-0.346, 5.409, 11.198], [-2.399, 3.626, 11.223], [-5.155, 6.804, 11.291], [-0.299, 9.702, 11.329], [-0.684, 2.439, 12.565], [3.492, 7.705, 12.551], [1.142, 4.062, 13.12], [1.073, 6.702, 13.093], [-6.001, 5.008, 13.09], [-1.843, 9.954, 13.182], [-4.325, 9.071, 13.239], [-1.922, 7.621, 13.214], [-2.765, 1.57, 13.255], [-1.373, 5.329, 13.33], [-4.026, 6.493, 13.467], [-3.487, 3.945, 13.442], [-0.038, 1.916, 14.889], [-0.454, 7.205, 15.192], [2.019, 5.715, 15.456], [-3.035, 8.378, 15.408], [-5.042, 4.421, 15.383], [-3.44, 10.909, 15.25], [-0.264, 4.458, 15.356], [-5.445, 7.023, 15.384], [-0.624, 9.674, 15.385], [1.777, 8.313, 15.422], [-2.698, 5.738, 15.498], [-1.52, 5.017, 17.612], [0.691, 6.312, 17.502], [0.408, 8.855, 17.591], [-1.241, 2.476, 17.341], [-4.1, 6.305, 17.535], [-1.799, 7.593, 17.486], [-2.134, 10.189, 17.525], [-3.708, 3.727, 17.464], [0.978, 3.675, 17.515], [-4.402, 8.876, 17.516], [2.99, 7.606, 17.526], [-6.359, 5.03, 17.466], [-2.51, 3.045, 19.681], [-0.25, 4.346, 19.687], [-0.575, 6.926, 19.726], [1.684, 8.198, 19.696], [-5.06, 4.35, 19.664], [-2.818, 5.632, 19.687], [-3.124, 8.213, 19.655], [-0.896, 9.491, 19.698], [0.065, 1.78, 19.651], [-5.39, 6.925, 19.655], [2.001, 5.646, 19.671], [-3.446, 10.771, 19.68], [0.394, 8.855, 21.861], [-1.218, 2.427, 21.803], [-1.538, 4.976, 21.851], [0.715, 6.288, 21.808], [-2.175, 10.118, 21.864], [-3.767, 3.694, 21.819], [-4.106, 6.253, 21.807], [-1.87, 7.569, 21.837], [2.977, 7.59, 21.838], [-6.336, 4.982, 21.806], [1.028, 3.697, 21.798], [-4.414, 8.847, 21.799]]}}], "notes_on_the_results": {"notes": ["the chemical potentials given are in the middle of the range that the two crystals allow; the search could add or remove atoms at those, as if from a reservoir, and the interface energy includes what that gained; had the two crystals been their only source, with pure elements left over, the same cells would give about 1.3 J/m², or less if those elements reacted in turn", "in 3 of its 4 cells the two crystals have mixed, so the interface isn't abrupt: the barrier there is that of the mixed layer found, and not of the contact's own crystal and face, and the interface energy includes the heat of that reaction, as far as this thin cell and short search let it go"]}, "run_times": ["structure search with the learned potential PET-MAD, 6 runs (138 to 261 atoms): 517 to 1,317 s each on 16 vCPUs (AMD EPYC).", "r²SCAN relaxation in our DFT code (261 atoms): 950 s on 60 vCPUs (AMD EPYC).", "r²SCAN single point in our DFT code (261 atoms): 1,224 s on 60 vCPUs (AMD EPYC).", "r²SCAN relaxation in our DFT code, 3 runs (153 to 177 atoms): 143 to 198 s each on 16 vCPUs (AMD EPYC, Intel Xeon).", "r²SCAN single point in our DFT code, 3 runs (153 to 177 atoms): 173 to 223 s each on 16 vCPUs (AMD EPYC)."]}